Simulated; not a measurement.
{"formula": "Li2BaSi", "space_group": "Pmmn", "property": "surface energy and work function", "of": {"face": "(0 1 0)", "termination": "Li, with BaSi at 1.34 Å beneath it as cut"}, "method": {"name": "r²SCAN on a slab", "program": "dft", "known_error": "In our r²SCAN tests, work functions were 0.2 eV too low on average and up to 0.7 (37 faces of 16 crystals), and five elements' mean surface energies within 21% of measurement; compounds' are untested."}, "notes": ["The surface stress is rough: in our test on one face of a metal, it went from 0.8 to 1.9 N/m with the mesh and the thickness.", "The slab is bare and stoichiometric. A learned potential (PET-OMat) chose its cut and starting positions, from which r²SCAN relaxed it. A reconstruction may have been missed, and no other thickness was tried."], "caution": "The crystal's structure or ground state is in some doubt; see the notes after the results.", "values": {"surface_energy_J_per_m2": 0.58, "work_function_eV": 2.47, "tensile_surface_stress_averaged_over_directions_N_per_m": 0.9, "outer_atoms_move_out_from_slab_middle_A": {"Li": -0.08}}, "structure": {"origin_choice": 2, "cell": {"a": 4.665, "b": 6.731, "c": 6.305}, "sites": [["Li", "4e", 0.25, 0.0501, 0.0887], ["Ba", "2a", 0.25, 0.25, 0.5956], ["Si", "2b", 0.25, 0.75, 0.8085]], "relaxed_in": "r²SCAN", "starting_structure": "a measured one from the Crystallography Open Database", "slab": {"atoms": 16, "thickness_A": 13.5, "surface_cell": {"a": 4.66, "b": 6.3, "gamma": 90.0}}}, "ground_state": {"method": "r²SCAN", "program": "dft", "energy_above_hull_meV_per_atom": 0, "magnetic_order": "none"}, "notes_on_the_results": {"notes": ["The slab has a gap of 0.12 eV, at whose middle the Fermi level is taken.", "The cut breaks 13.6 Li–Ba (3.67 Å), 6.8 Ba–Ba (4.27 Å), 6.8 Ba–Si (3.62 Å), 6.8 Li–Li (2.67 Å) and 6.8 Li–Si (2.68 Å) bonds per nm², for the two new faces together.", "The remaining notes are on the crystal's structure and ground state.", "The ground state's bands, in r²SCAN, touch or overlap only slightly, and that functional can close a real gap."]}, "run_times": {"this_property": ["The learned potential PET-OMat, first guess at the structure, which DFT may not use (8 atoms): 7 s on 4 vCPUs (Intel Xeon).", "The learned potential PET-OMat, screening and relaxations of candidate slabs, 4 runs (at most 112 atoms): from 33 s (1 face) to 2.5 min (12 faces) on 16 vCPUs (AMD EPYC), summing to 4.6 min.", "r²SCAN relaxation in a fixed cell, 3 runs (cell with vacuum): from 16 s (16 atoms, 48 k-points, 4 steps) to 30 s (24 atoms, 32 k-points, 6 steps) on 16 vCPUs (AMD EPYC), summing to 63 s.", "r²SCAN single point, 6 runs: from 10 s (8 atoms, 1,188 k-points) to 22 s (24 atoms, 72 k-points, cell with vacuum) on 16 vCPUs (AMD EPYC), summing to 85 s.", "r²SCAN single point with band energies (16 atoms, 108 k-points, bands at 22 k-points, cell with vacuum): 15 s on 16 vCPUs (AMD EPYC).", "Together these used 2.0 vCPU-hours.", "These runs were for 3 cuts of its faces together."]}}